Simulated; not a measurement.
{"formula": "TbB2", "space_group": "P6/mmm", "property": "relaxed structure and ground state", "method": {"name": "LAK", "program": "VASP 6.6.1", "in_general": "The crystal is relaxed with density functional theory in VASP, a plane-wave PAW code, using LAK, a meta-GGA functional, with spin. DFT starts from a learned potential's guess (PET-MAD or PET-OMat) where that lies near the starting structure, and from the starting structure too where the guess goes far. A few collinear magnetic orders are tried wherever a moment survives, and the relaxation keeps the starting symmetry unless such an order lowers it. All this is at 0 K, for perfectly ordered crystals, without zero-point energy, spin–orbit coupling, a Hubbard U or long-range dispersion forces. VASP gives the energies, forces and stresses, and our own optimiser moves the atoms and the cell, with the stress corrected for the finite cutoff.", "caveats": ["Holding 4f in the core can leave false steps in formation energy against La and Lu, which keep it in the valence. We haven't measured them in LAK. A frozen 4f shell overstates the lanthanides' contraction. In our r²SCAN tests against measured cells, insulators' volumes were typically 2% too large with Pr or Nd and 1 to 2% too small with Dy to Tm, against 0.5% too large with Y, La or Lu.", "Our PAW files hold the 4f electrons of Tb in the core, as those of a trivalent ion, so its 4f moments and levels are left out unless a method treats that shell by name."]}, "notes": ["Tb is calculated as trivalent, with its 4f electrons held in the core, so their moment and levels are left out.", "Holding 4f in the core can leave false steps in formation energy against La and Lu, which keep it in the valence. We haven't measured them in LAK. A frozen 4f shell overstates the lanthanides' contraction. In our r²SCAN tests against measured cells, insulators' volumes were typically 2% too large with Pr or Nd and 1 to 2% too small with Dy to Tm, against 0.5% too large with Y, La or Lu."], "structure": {"cell": {"a": 3.321, "c": 3.921}, "sites": [["Tb", "1a", 0, 0, 0], ["B", "2d", "1/3", "2/3", 0.5]], "relaxed_in": "LAK", "starting_structure": "a measured one from the Crystallography Open Database", "before_relaxation": {"space_group": "P6/mmm", "cell": {"a": 3.296, "c": 3.889}, "sites": [["Tb", "1a", 0, 0, 0], ["B", "2d", "1/3", "2/3", 0.5]]}}, "values": {"volume_Å3_per_atom": 12.48, "density_g_per_cm3": 8.01, "formation_energy_eV_per_atom": -0.532, "band_gap_eV": 0.0, "magnetic_order_without_4f_moments": "none"}, "measured": ["Measured at an unlisted temperature: a = 3.296 Å and c = 3.889 Å (High Temperatures-High Pressures 22, 453, 1990; COD 1510844). The relaxed volume is 2.4% larger."], "notes_on_the_results": {"notes": ["Relaxed TbB₂: space group P6/mmm, 3 atoms in the primitive cell, 12.48 Å³ per atom, 8.01 g/cm³", "Neighbours: Tb has 12 B at 2.74 Å and 6 Tb at 3.32 Å. B has 3 B at 1.92 Å and 6 Tb at 2.74 Å.", "Formation energy: −0.532 eV per atom, from hcp Tb (space group P6_3/mmc, with weak ferromagnetic 5d moments in LAK) and α-rhombohedral B (space group R-3m).", "Magnetism: no moments. No lower state came from starting with parallel spins. Tb's 4f moment is left out, since its 4f electrons are held in the core.", "Band gap (LAK): none, so it is a metal. The density of states at the Fermi level, averaged over about 0.1 eV, is 0.28 per eV per atom."]}, "run_times": {"this_calculation": ["VASP, LAK single point, 3 runs (3 atoms, light settings): from 21 s (800 k-points) to 44 s (800 k-points, spin-polarised) on 4 vCPUs (AMD EPYC), summing to 95 s.", "The learned potential PET-OMat, finite-difference Hessian to precondition DFT's relaxation, 2 runs (3 atoms): 10 to 12 s each on 4 vCPUs (AMD EPYC).", "VASP, LAK relaxation, 2 runs (3 atoms): 70 s (648 k-points, 3 steps) and 2.0 min (3,584 k-points, 4 steps) on 4 vCPUs (AMD EPYC).", "VASP, LAK single point with band energies (3 atoms, 1,440 k-points, bands at 248 k-points): 56 s on 4 vCPUs (AMD EPYC).", "Together these used 24 vCPU-minutes."]}}